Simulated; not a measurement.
{"material": "amorphous SiO₂/largely crystalline HfO₂ with an oxide layer of 50% Al and 50% Tc", "family": "dipole layers between amorphous silica and largely crystalline hafnia", "design": {"dopant": "Tc", "codopant": "Al", "share": 50}, "added_cations_1e14_per_cm2": {"Al": 3.63, "Tc": 3.63}, "method": "Learned potentials made this structure. NEP89 quenched the two films, and PET-MAD relaxed them, and then, with every mass set to 25 u, melted the middle of the stack at 5000 K, held it at 3200 K for 4.5 ps, cooled it to 1400 K in 9 ps and then to 100 K, and relaxed it. r²SCAN at 500 eV (PAW, Γ point, dipole correction) then relaxed it for up to 12 steps, towards 0.12 eV/Å. Atoms tagged 0 stayed where the potentials put them, and those tagged 2 moved as one body. The undoped stacks' and crystalline oxides' values were calculated beforehand in the DFT code, with the same PAW files. A threshold shift is the vacuum step of a blank, which is the same stack with a layer of HfO₂, less this stack's. In trials with Tc alone, no chain of bonds joined the silica to the hafnia in 8 of 11 cells. The shift of such a cell is that of two separate faces with the oxide between them, and not of a bonded gate stack.", "check_against_measurements": "This method missed its check: for six elements, differences between mean shifts were 0.32 V off, where 0.25 was allowed and predicting no change gives 0.44. That supports a large change's direction, and not its size. The other quantities are unchecked. Measured with Al alone, in other stacks: +40 mV for each 10¹⁴/cm² (Suarez-Segovia et al., IEEE Electron Device Letters), and +0.12 V for 0.56 nm of its oxide (Zheng et al., IEEE Transactions on Electron Devices, 2022). No measured shift was compared for Tc.", "limits": "There is no silicon channel, gate metal or fixed charge, and the layer was put at the interface by hand. The potentials have no explicit long-range electrostatics. PET-MAD's energies favour large dipoles more than r²SCAN's do, so it probably exaggerates differences between layers. The slab's free faces can set its gap. The melt's height is fixed by an assumed volume for each oxide, which the added thickness mostly repeats.", "note": "This is one small glass. Its step scatters from glass to glass by 0.6 to 1.2 V, depending on the layer, so only the mean of many is a prediction. A state's shares are as the DFT code divides it among the atoms, and another division would give other shares.", "zero_of_the_shifts": "The blank only adds HfO₂ to HfO₂, which should shift nothing, yet its vacuum step lies 0.26 ± 0.05 V from that of the stack with no layer, for an unknown cause. So the zero of these shifts is unsure by about that much, and those from the blank were mostly more negative than the measured ones.", "r2SCAN": {"vacuum_step_hafnia_less_silica_eV": -0.953, "slab_gap_eV": 1.185, "highest_filled_state_shares": {"Si": 0.0, "O": 0.95, "Hf": 0.05, "Al": 0.0, "Tc": 0.0}, "lowest_empty_state_shares": {"Si": 0.0, "O": 0.5, "Hf": 0.02, "Al": 0.0, "Tc": 0.48}, "threshold_shift_V": -0.825, "largest_force_left_eV_per_angstrom": 0.14, "dopants": {"Al": {"effective_coordination_number": 4.02, "oxygen_bond_angstrom": 1.782, "share_of_its_oxygens_on_Si": 0.31, "share_of_its_oxygens_on_Hf": 0.56}, "Tc": {"effective_coordination_number": 4.02, "oxygen_bond_angstrom": 1.729, "share_of_its_oxygens_on_Si": 0.06, "share_of_its_oxygens_on_Hf": 0.47}}, "Si_O_Si_bridges": 43, "oxygens_on_one_Si": 10, "O_O_bonds": 0}, "structure_from_the_learned_potentials": {"cell_angstrom": [10.5, 10.5, 31.0], "elements": "Si O O Si O O O O O O O O O O Si O O O O Si O Si O Si O O O Si O O Si O Si Si O O O O O Si O O Si Si Si Si Si O O O O O O Si Si O O O Si Si Si Si O O O O O O Si Si O O O O O Hf O O Hf Hf O O O Hf Hf O Hf O Hf O O Hf O O O O O O O O O O Hf Hf O Hf O Hf Hf Hf O O Hf O O O O O O O O Hf O O O O O O Hf O O Hf O Hf Hf O Hf O Hf Hf Hf O O O O O O Al Tc O Al Tc O O O O O O O Al O O O O O Al Tc O O Tc O O", "tags": "0110000011001011011111110101001001100110111010111110011011000011000001101222211212122212221112222212212111211111211122111211212112221111222121221111111111111111111111111111", "positions_angstrom": [[5.218, 5.362, 8.225], [0.694, 6.078, 12.039], [6.852, 5.499, 12.005], [4.324, 3.213, 6.336], [1.137, 1.319, 6.152], [6.629, 0.207, 6.355], [0.399, 10.289, 8.306], [4.559, 6.758, 7.666], [9.766, 7.182, 18.056], [2.426, 1.009, 12.874], [2.836, 3.386, 5.695], [2.194, 7.564, 6.882], [0.593, 8.114, 10.328], [7.838, 1.337, 8.472], [0.967, 2.968, 9.385], [9.201, 6.323, 10.236], [4.456, 1.588, 6.465], [9.193, 9.696, 10.04], [3.447, 1.327, 20.823], [8.173, 8.704, 13.16], [5.33, 5.443, 9.814], [4.438, 9.797, 9.651], [3.557, 0.208, 10.649], [5.042, 2.996, 13.08], [0.028, 6.51, 5.734], [8.303, 10.18, 12.544], [10.154, 7.907, 7.887], [10.22, 7.081, 11.284], [5.563, 3.87, 5.46], [4.366, 4.037, 7.759], [1.274, 1.78, 12.008], [4.326, 9.26, 6.514], [7.028, 4.199, 6.162], [9.444, 5.008, 9.361], [9.253, 7.79, 12.387], [3.38, 8.829, 8.878], [7.637, 2.713, 6.37], [4.639, 6.876, 11.933], [4.574, 4.165, 12.016], [1.472, 2.885, 6.431], [1.816, 2.35, 10.601], [4.243, 9.423, 12.827], [5.267, 8.359, 12.098], [0.607, 7.782, 6.564], [0.222, 3.17, 16.842], [0.201, 0.11, 6.685], [9.102, 0.253, 11.287], [6.563, 3.166, 13.502], [0.072, 0.751, 11.791], [4.928, 1.496, 12.474], [5.5, 8.976, 10.586], [1.792, 2.91, 8.023], [9.182, 0.542, 6.374], [5.362, 5.48, 11.44], [8.568, 2.286, 9.526], [9.522, 5.233, 7.784], [8.284, 3.876, 9.615], [10.126, 2.114, 9.136], [10.381, 8.952, 9.12], [7.81, 1.194, 6.87], [5.103, 0.162, 6.907], [3.623, 8.076, 7.453], [0.42, 4.436, 9.791], [8.276, 1.604, 10.944], [5.194, 0.178, 8.514], [0.514, 9.245, 5.85], [6.644, 5.122, 7.457], [0.252, 3.848, 5.958], [9.777, 5.136, 6.196], [3.809, 0.379, 12.241], [1.032, 3.13, 12.933], [8.309, 4.967, 5.474], [0.101, 9.769, 21.942], [5.382, 8.425, 23.715], [5.383, 5.706, 23.53], [1.885, 6.961, 25.112], [1.884, 5.707, 23.53], [3.976, 3.108, 14.33], [8.883, 5.753, 21.453], [5.38, 1.705, 25.104], [5.832, 8.084, 21.18], [3.63, 0.412, 25.468], [7.058, 0.068, 16.904], [7.131, 9.543, 24.001], [0.132, 4.298, 24.018], [1.879, 3.18, 23.722], [2.939, 4.839, 18.19], [7.128, 2.852, 25.538], [8.878, 1.705, 25.106], [8.881, 3.184, 23.725], [0.384, 6.723, 20.692], [0.541, 0.27, 18.347], [4.106, 8.329, 19.188], [7.131, 8.107, 25.534], [1.875, 0.457, 23.517], [8.886, 5.711, 23.537], [8.878, 0.458, 23.518], [1.884, 8.427, 23.714], [4.134, 3.495, 19.203], [0.129, 2.852, 25.54], [5.38, 0.454, 23.516], [8.971, 4.816, 19.637], [3.631, 4.295, 24.011], [1.932, 10.471, 21.34], [0.664, 9.865, 14.445], [5.352, 3.977, 20.976], [3.633, 8.109, 25.533], [10.141, 3.141, 20.085], [2.064, 3.164, 14.784], [1.052, 7.564, 18.853], [9.652, 10.483, 16.591], [5.97, 2.174, 21.07], [5.382, 6.959, 25.113], [4.63, 9.516, 16.855], [5.335, 5.838, 19.847], [0.915, 9.026, 17.202], [7.128, 0.411, 25.473], [3.635, 5.664, 25.485], [7.158, 4.664, 21.812], [6.786, 7.971, 17.906], [0.917, 1.491, 20.386], [3.632, 9.544, 23.997], [8.089, 7.202, 20.441], [1.677, 3.912, 19.698], [7.132, 5.664, 25.491], [3.594, 4.314, 21.856], [8.882, 8.43, 23.723], [3.698, 9.63, 21.899], [8.926, 0.193, 21.246], [5.382, 3.179, 23.719], [0.14, 5.664, 25.494], [1.878, 1.705, 25.105], [0.098, 4.389, 21.827], [5.305, 0.374, 21.336], [8.1, 6.515, 18.644], [8.823, 2.122, 21.005], [0.133, 9.545, 23.999], [0.127, 0.41, 25.474], [8.884, 6.962, 25.119], [1.868, 5.468, 21.338], [7.131, 4.298, 24.016], [3.391, 7.013, 21.769], [3.629, 2.853, 25.534], [0.136, 8.108, 25.533], [2.658, 6.28, 19.571], [6.994, 4.967, 17.706], [1.553, 9.38, 19.652], [2.711, 2.28, 19.555], [6.025, 9.592, 17.772], [8.565, 8.848, 14.752], [0.543, 5.845, 16.074], [6.009, 4.53, 16.351], [0.024, 7.367, 15.406], [5.759, 10.386, 19.326], [0.447, 2.224, 15.549], [9.164, 4.642, 13.523], [6.709, 5.3, 14.965], [9.387, 10.258, 19.4], [2.235, 1.308, 18.184], [0.286, 4.825, 13.128], [4.403, 5.158, 16.716], [10.178, 2.376, 18.14], [9.966, 4.582, 16.675], [1.712, 6.292, 17.31], [1.29, 5.01, 14.632], [7.506, 4.597, 13.315], [10.233, 9.151, 15.613], [6.633, 8.255, 12.974], [6.01, 2.871, 16.3], [4.537, 7.312, 20.479], [1.886, 3.664, 16.87], [7.138, 10.048, 21.837]]}, "structure_after_r2SCAN": {"cell_angstrom": [10.5, 10.5, 31.0], "elements": "Si O O Si O O O O O O O O O O Si O O O O Si O Si O Si O O O Si O O Si O Si Si O O O O O Si O O Si Si Si Si Si O O O O O O Si Si O O O Si Si Si Si O O O O O O Si Si O O O O O Hf O O Hf Hf O O O Hf Hf O Hf O Hf O O Hf O O O O O O O O O O Hf Hf O Hf O Hf Hf Hf O O Hf O O O O O O O O Hf O O O O O O Hf O O Hf O Hf Hf O Hf O Hf Hf Hf O O O O O O Al Tc O Al Tc O O O O O O O Al O O O O O Al Tc O O Tc O O", "tags": "0110000011001011011111110101001001100110111010111110011011000011000001101222211212122212221112222212212111211111211122111211212112221111222121221111111111111111111111111111", "positions_angstrom": [[5.218, 5.362, 8.225], [0.786, 6.043, 12.078], [6.903, 5.5, 12.032], [4.324, 3.213, 6.336], [1.137, 1.319, 6.152], [6.629, 0.207, 6.355], [0.399, 10.289, 8.306], [4.559, 6.758, 7.666], [10.152, 6.318, 17.92], [2.484, 1.023, 12.895], [2.836, 3.386, 5.695], [2.194, 7.564, 6.882], [0.634, 8.1, 10.306], [7.838, 1.337, 8.472], [0.988, 2.933, 9.386], [9.276, 6.279, 10.244], [4.456, 1.588, 6.465], [9.192, 9.661, 10.05], [3.707, 0.564, 20.796], [8.28, 8.632, 13.148], [5.375, 5.453, 9.811], [4.446, 9.782, 9.646], [3.522, 0.133, 10.663], [5.117, 2.956, 12.982], [0.028, 6.51, 5.734], [8.437, 10.141, 12.619], [10.154, 7.907, 7.887], [10.32, 7.025, 11.271], [5.563, 3.87, 5.46], [4.366, 4.037, 7.759], [1.319, 1.734, 11.957], [4.326, 9.26, 6.514], [7.028, 4.199, 6.162], [9.478, 4.969, 9.358], [9.33, 7.742, 12.335], [3.38, 8.829, 8.878], [7.637, 2.713, 6.37], [4.708, 6.883, 11.94], [4.627, 4.165, 11.981], [1.472, 2.885, 6.431], [1.881, 2.293, 10.559], [4.324, 9.425, 12.851], [5.339, 8.364, 12.098], [0.607, 7.782, 6.564], [0.415, 2.578, 16.794], [0.201, 0.11, 6.685], [9.154, 0.209, 11.308], [6.661, 3.089, 13.327], [0.158, 0.668, 11.745], [4.973, 1.478, 12.33], [5.53, 8.988, 10.583], [1.792, 2.91, 8.023], [9.182, 0.542, 6.374], [5.421, 5.488, 11.436], [8.587, 2.249, 9.544], [9.522, 5.233, 7.784], [8.318, 3.843, 9.632], [10.146, 2.077, 9.16], [10.381, 8.952, 9.12], [7.81, 1.194, 6.87], [5.103, 0.162, 6.907], [3.623, 8.076, 7.453], [0.452, 4.399, 9.792], [8.324, 1.557, 10.967], [5.194, 0.178, 8.514], [0.514, 9.245, 5.85], [6.644, 5.122, 7.457], [0.252, 3.848, 5.958], [9.777, 5.136, 6.196], [3.855, 0.349, 12.227], [1.052, 3.072, 12.858], [8.309, 4.967, 5.474], [0.322, 9.033, 21.926], [5.577, 7.65, 23.713], [5.578, 4.931, 23.529], [2.08, 6.185, 25.111], [2.079, 4.932, 23.529], [4.098, 3.011, 14.269], [9.042, 4.956, 21.45], [5.575, 0.93, 25.102], [6.123, 7.176, 21.297], [3.825, -0.363, 25.467], [7.413, -0.688, 16.991], [7.326, 8.768, 23.999], [0.327, 3.523, 24.017], [2.074, 2.405, 23.72], [3.146, 4.122, 18.197], [7.324, 2.077, 25.536], [9.074, 0.93, 25.105], [9.077, 2.408, 23.724], [0.642, 5.996, 20.639], [0.8, -0.392, 18.32], [4.443, 7.572, 19.248], [7.326, 7.332, 25.533], [2.07, -0.318, 23.516], [9.081, 4.936, 23.535], [9.074, -0.317, 23.516], [2.079, 7.652, 23.713], [4.354, 2.751, 19.197], [0.325, 2.077, 25.538], [5.575, -0.321, 23.515], [9.202, 4.027, 19.63], [3.827, 3.52, 24.009], [2.167, 9.74, 21.345], [0.991, 9.211, 14.39], [5.536, 3.174, 20.969], [3.828, 7.334, 25.532], [10.402, 2.392, 20.085], [2.151, 2.857, 14.662], [1.361, 6.868, 18.901], [10.058, 10.059, 16.519], [6.223, 1.391, 21.054], [5.578, 6.184, 25.112], [4.992, 8.717, 16.854], [5.55, 5.027, 19.858], [1.062, 8.356, 17.176], [7.324, -0.365, 25.472], [3.83, 4.888, 25.484], [7.353, 3.898, 21.797], [7.136, 7.166, 17.859], [1.234, 0.794, 20.342], [3.828, 8.768, 23.995], [8.366, 6.402, 20.334], [1.906, 3.212, 19.683], [7.328, 4.889, 25.489], [3.777, 3.522, 21.848], [9.078, 7.655, 23.721], [3.91, 8.86, 21.889], [9.134, -0.58, 21.243], [5.577, 2.404, 23.718], [0.335, 4.889, 25.492], [2.074, 0.93, 25.104], [0.295, 3.66, 21.813], [5.531, -0.393, 21.353], [8.476, 5.673, 18.568], [9.125, 1.354, 21.041], [0.329, 8.77, 23.997], [0.322, -0.365, 25.472], [9.08, 6.187, 25.117], [2.098, 4.737, 21.346], [7.327, 3.522, 24.014], [3.612, 6.253, 21.801], [3.825, 2.078, 25.533], [0.332, 7.333, 25.531], [2.933, 5.561, 19.59], [7.237, 4.174, 17.708], [1.838, 8.686, 19.628], [2.945, 1.538, 19.546], [6.37, 8.79, 17.793], [8.755, 8.586, 14.726], [0.597, 5.412, 16.295], [6.253, 3.969, 16.306], [0.08, 6.86, 15.394], [6.091, 9.542, 19.358], [0.579, 1.805, 15.385], [9.252, 4.606, 13.51], [6.901, 4.975, 15.054], [9.655, 9.563, 19.387], [2.491, 0.624, 18.127], [0.396, 4.782, 13.195], [4.658, 4.506, 16.766], [10.449, 1.726, 18.094], [10.125, 3.99, 16.755], [2.022, 5.657, 17.325], [1.358, 4.694, 14.729], [7.605, 4.523, 13.26], [10.45, 8.651, 15.556], [6.718, 8.259, 12.953], [6.305, 2.352, 15.963], [4.807, 6.514, 20.53], [2.072, 3.056, 16.812], [7.344, 9.252, 21.832]]}, "run_times": ["melt and quench of 2 cells with the learned potential PET-MAD, 64 runs (172 atoms): 3,551 to 6,414 s each on 4 vCPUs (AMD EPYC, Intel Xeon).", "r²SCAN relaxation, 128 runs (172 atoms): 168 to 1,793 s each on 16 vCPUs (AMD EPYC, Intel Xeon).", "HSE06 single point, 2 runs (172 atoms): 1,101 to 1,253 s each on 16 vCPUs (AMD EPYC, Intel Xeon)."]}